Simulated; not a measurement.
{"material": "amorphous Nb₀.₇Si₀.₃O₂.₃₅ on SiGe", "family": "amorphous insulators on silicon, germanium and other cubic channels", "design": {"channel": "SiGe", "host": "Nb", "guest": "Si", "share": 0.3, "nitrogen": 0}, "what": "one periodic stack of amorphous Nb₀.₇Si₀.₃O₂.₃₅ and SiGe(001), with two interfaces", "formula": "Nb26Ge44O103Si55", "method": "A stack is periodic, with two abrupt interfaces on SiGe(001), and has no native oxide, interlayer, hydrogen or fixed charge. The insulator has just enough extra anions to take the electrons of the faces' cut bonds. The channel is an unstrained, ordered cell of eight atoms, and not a random alloy. The insulator was melted and quenched between the faces by the learned potential PET-MAD, with every mass set to 25 u, under restraints that keep the channel whole, its back bonds free of anions, the anions apart and the film unpolarised. Then r²SCAN relaxed it for up to about eight steps at one k-point, with the channel's inner planes held, and lined up the two sides by the potentials at their atoms. The insulator's edges are medians over 6 cells of the glass alone, which PET-MAD quenched and r²SCAN relaxed. They are from PBE0 with 1/ε∞ of exact exchange, in one snapshot of PET-MAD's zero-point and 300 K vibrations. The channel's edges are HSE06's at r²SCAN's lattice, with the valence edge raised as spin–orbit coupling raises r²SCAN's. The code is our DFT code, but for the channel's lattice and spin–orbit shift and the glass's ε∞, which are VASP's.", "check_against_measurements": {"summary": "This method failed its check, against internal photoemission from one group on 12 channels and photoemission from seven groups on silicon. Between channels, a change in the insulator's conduction edge over the channel's valence edge was 0.68 eV off (root mean square), where 0.5 was allowed and predicting no change gives 0.70. A change of insulator was 0.69 eV off for electrons, against 0.64, and 0.87 for holes, against 0.92. Without silica, both were about twice as far off as predicting no change. Against internal photoemission, the conduction edges of insulators other than silica lay 0.5 eV too low on silicon, on average, and 0.5 eV too high on germanium. Barriers for holes were 0.7 eV too high on average, and Al₂O₃'s and HfO₂'s on silicon 0.9 to 2.3 eV too high. Nine of the alloy channels weren't compared, SiGe among them. The channel's gap, which the barrier for electrons subtracts, is unchecked, as are the density, the permittivity and the bonds.", "properties": {}}, "caveats": ["The potential feels no long-range field, and it sets where the ions near the interface end up, and so the interface's dipole. Melting eight pairs again in r²SCAN moved their mean barriers by up to 0.7 eV, and the standard errors leave that out.", "A stack has a gap if r²SCAN gives it over 0.3 eV at its one k-point. The others are averaged in, and the mean is unsound if they are the majority.", "By our own rule, a cell is partly crystallised if its cations' strongest Bragg peak is over half a perfect crystal's. Glassy ones have 0.15 to 0.4 of it, and some lie between.", "The hybrid's gaps of these glasses can miss those of real films by about 2 eV either way. Silica's is 9.9 eV against a measured 8.9 (Afanas'ev and Stesmans, 2000)."], "this_stack": {"electron_barrier_ev": 0.407, "hole_barrier_ev": 4.427, "r2scan_gap_at_one_k_point_ev": 0.371}, "mean_of_all_stacks": {"electron_barrier_ev": 0.455, "hole_barrier_ev": 4.378, "percent_with_a_gap": 60.0}, "partly_crystallised": false, "strongest_bragg_peak_of_the_cations": 0.279, "mean_atom_of_the_channel_faces": {"bonds_to_insulator_anions": 2.062, "bonds_to_insulator_cations": 0.0, "bonds_along_the_face": 0.0, "share_with_under_four_bonds": 0.062}, "largest_force_left_ev_angstrom": 0.198, "quench_ps": 13.8, "structure_from_learned_potential": {"lattice_angstrom": [[11.106, 0.0, 0.0], [0.0, 11.106, 0.0], [0.0, 0.0, 35.376]], "sites_fractional": [["Si", 0.9511, 0.9551, 0.3966], ["Ge", 0.2402, 0.2455, 0.3806], ["Si", 0.034, 0.5048, 0.396], ["Ge", 0.2378, 0.7287, 0.3976], ["Si", 0.5132, 0.0523, 0.4045], ["Ge", 0.7477, 0.2525, 0.4017], ["Si", 0.5551, 0.5444, 0.3959], ["Ge", 0.7608, 0.743, 0.3812], ["Si", 0.1141, 0.379, 0.3485], ["Ge", 0.3889, 0.1191, 0.3529], ["Si", 0.1149, 0.8727, 0.3588], ["Ge", 0.3899, 0.6252, 0.3575], ["Si", 0.629, 0.3788, 0.3568], ["Ge", 0.8708, 0.1209, 0.3575], ["Si", 0.6221, 0.8695, 0.3507], ["Ge", 0.8945, 0.6057, 0.353], ["Si", 0.9949, 0.2425, 0.3145], ["Ge", 0.2447, 0.9955, 0.3168], ["Si", 0.0074, 0.7474, 0.3152], ["Ge", 0.2528, 0.5053, 0.3149], ["Si", 0.5059, 0.2552, 0.3152], ["Ge", 0.7459, 0.0039, 0.3143], ["Si", 0.4982, 0.7475, 0.3134], ["Ge", 0.7489, 0.497, 0.3146], ["Si", 0.1223, 0.125, 0.2747], ["Ge", 0.3778, 0.375, 0.2747], ["Si", 0.1223, 0.625, 0.2747], ["Ge", 0.3778, 0.875, 0.2747], ["Si", 0.6223, 0.125, 0.2747], ["Ge", 0.8778, 0.375, 0.2747], ["Si", 0.6223, 0.625, 0.2747], ["Ge", 0.8778, 0.875, 0.2747], ["Si", 0.0027, 0.0, 0.2355], ["Ge", 0.2472, 0.25, 0.2355], ["Si", 0.0027, 0.5, 0.2355], ["Ge", 0.2472, 0.75, 0.2355], ["Si", 0.5027, 0.0, 0.2355], ["Ge", 0.7472, 0.25, 0.2355], ["Si", 0.5027, 0.5, 0.2355], ["Ge", 0.7472, 0.75, 0.2355], ["Si", 0.1223, 0.375, 0.1962], ["Ge", 0.3778, 0.125, 0.1962], ["Si", 0.1223, 0.875, 0.1962], ["Ge", 0.3778, 0.625, 0.1962], ["Si", 0.6223, 0.375, 0.1962], ["Ge", 0.8778, 0.125, 0.1962], ["Si", 0.6223, 0.875, 0.1962], ["Ge", 0.8778, 0.625, 0.1962], ["Si", 0.0027, 0.25, 0.157], ["Ge", 0.2472, 0.0, 0.157], ["Si", 0.0027, 0.75, 0.157], ["Ge", 0.2472, 0.5, 0.157], ["Si", 0.5027, 0.25, 0.157], ["Ge", 0.7472, 0.0, 0.157], ["Si", 0.5027, 0.75, 0.157], ["Ge", 0.7472, 0.5, 0.157], ["Si", 0.1223, 0.125, 0.1177], ["Ge", 0.3778, 0.375, 0.1177], ["Si", 0.1223, 0.625, 0.1177], ["Ge", 0.3778, 0.875, 0.1177], ["Si", 0.6223, 0.125, 0.1177], ["Ge", 0.8778, 0.375, 0.1177], ["Si", 0.6223, 0.625, 0.1177], ["Ge", 0.8778, 0.875, 0.1177], ["Si", 0.0038, 0.9995, 0.0795], ["Ge", 0.2461, 0.2492, 0.0797], ["Si", 0.0066, 0.4986, 0.0787], ["Ge", 0.25, 0.7451, 0.075], ["Si", 0.4995, 0.0021, 0.0787], ["Ge", 0.7442, 0.2537, 0.0778], ["Si", 0.4987, 0.5088, 0.0777], ["Ge", 0.7453, 0.7479, 0.0795], ["Si", 0.1305, 0.3768, 0.0401], ["Ge", 0.3761, 0.1291, 0.0403], ["Si", 0.1177, 0.8753, 0.0383], ["Ge", 0.3936, 0.6387, 0.0323], ["Si", 0.6214, 0.387, 0.0394], ["Ge", 0.8832, 0.1296, 0.0419], ["Si", 0.6112, 0.8694, 0.0416], ["Ge", 0.8879, 0.633, 0.0417], ["Si", 0.0195, 0.24, 0.0037], ["Ge", 0.2216, 0.0242, 0.0012], ["Si", 0.9991, 0.8118, 0.9866], ["Ge", 0.2839, 0.4736, 0.9995], ["Si", 0.4907, 0.2653, 0.0042], ["Ge", 0.7733, 0.9694, 0.01], ["Si", 0.5346, 0.7596, 0.9872], ["Ge", 0.7369, 0.5353, 0.0019], ["Si", 0.5514, 0.5741, 0.7947], ["O", 0.5508, 0.9192, 0.3889], ["O", 0.5069, 0.9275, 0.805], ["O", 0.6513, 0.2704, 0.8125], ["O", 0.3655, 0.0171, 0.7144], ["O", 0.854, 0.3189, 0.9029], ["O", 0.8345, 0.7284, 0.8507], ["O", 0.0647, 0.7582, 0.8226], ["Nb", 0.4904, 0.2168, 0.7922], ["O", 0.0647, 0.1967, 0.7802], ["Si", 0.7275, 0.6296, 0.8456], ["O", 0.2442, 0.1869, 0.9226], ["O", 0.6457, 0.0174, 0.719], ["O", 0.3912, 0.3563, 0.9849], ["O", 0.9929, 0.4474, 0.6006], ["Si", 0.8461, 0.9098, 0.9302], ["O", 0.1389, 0.4295, 0.7675], ["O", 0.4929, 0.8847, 0.6472], ["O", 0.268, 0.5556, 0.718], ["O", 0.2952, 0.8794, 0.8148], ["O", 0.0398, 0.6803, 0.9711], ["O", 0.938, 0.3665, 0.8071], ["O", 0.9744, 0.0151, 0.6212], ["Si", 0.5117, 0.7428, 0.6378], ["O", 0.1089, 0.1349, 0.9885], ["Nb", 0.2018, 0.7481, 0.8586], ["O", 0.3274, 0.348, 0.411], ["O", 0.6325, 0.4745, 0.774], ["O", 0.3385, 0.8156, 0.8801], ["O", 0.9238, 0.7329, 0.599], ["Nb", 0.3825, 0.198, 0.8923], ["O", 0.4686, 0.2744, 0.476], ["Nb", 0.9443, 0.024, 0.6746], ["O", 0.5679, 0.8934, 0.9597], ["O", 0.2506, 0.2882, 0.4845], ["O", 0.3833, 0.3422, 0.7942], ["O", 0.1281, 0.6121, 0.4038], ["O", 0.6241, 0.1418, 0.4079], ["O", 0.8742, 0.1546, 0.8347], ["O", 0.2251, 0.964, 0.953], ["Nb", 0.8267, 0.7295, 0.6401], ["O", 0.3762, 0.0976, 0.7785], ["O", 0.8399, 0.4442, 0.7458], ["O", 0.5075, 0.2308, 0.9239], ["O", 0.489, 0.841, 0.7312], ["O", 0.2727, 0.0534, 0.8681], ["O", 0.0236, 0.2122, 0.4759], ["O", 0.8213, 0.0978, 0.5608], ["O", 0.5766, 0.1566, 0.9846], ["O", 0.9049, 0.9502, 0.8044], ["Nb", 0.923, 0.1034, 0.7747], ["Nb", 0.3772, 0.6863, 0.7227], ["O", 0.7796, 0.4689, 0.9578], ["O", 0.6568, 0.7294, 0.6302], ["O", 0.1123, 0.6942, 0.5034], ["Nb", 0.3794, 0.9273, 0.7658], ["O", 0.1665, 0.7088, 0.5794], ["O", 0.1897, 0.3335, 0.7021], ["Nb", 0.9467, 0.854, 0.8437], ["O", 0.44, 0.0407, 0.4439], ["O", 0.772, 0.0089, 0.9573], ["Si", 0.2374, 0.657, 0.4837], ["Si", 0.0754, 0.3365, 0.7969], ["O", 0.6564, 0.6445, 0.4068], ["O", 0.4673, 0.1357, 0.8448], ["O", 0.2586, 0.4729, 0.5772], ["Nb", 0.968, 0.0638, 0.5695], ["Nb", 0.5078, 0.9877, 0.6905], ["O", 0.0932, 0.9007, 0.8756], ["O", 0.4703, 0.5239, 0.829], ["O", 0.9947, 0.4974, 0.9259], ["O", 0.1993, 0.0519, 0.477], ["Nb", 0.6703, 0.1939, 0.7037], ["Nb", 0.3041, 0.6322, 0.571], ["O", 0.8371, 0.5858, 0.6666], ["Nb", 0.4219, 0.9467, 0.851], ["O", 0.8033, 0.2026, 0.7568], ["O", 0.1668, 0.3474, 0.8325], ["Nb", 0.3809, 0.3991, 0.4566], ["O", 0.3606, 0.3675, 0.8782], ["O", 0.2458, 0.5991, 0.8366], ["Si", 0.0917, 0.1056, 0.4514], ["Nb", 0.8572, 0.1571, 0.8845], ["O", 0.9823, 0.8947, 0.9474], ["Nb", 0.7674, 0.3819, 0.7939], ["O", 0.9507, 0.3081, 0.9696], ["O", 0.0361, 0.518, 0.7065], ["O", 0.8801, 0.8547, 0.6711], ["O", 0.7316, 0.3433, 0.6878], ["O", 0.9988, 0.0033, 0.4377], ["O", 0.1373, 0.6703, 0.9021], ["Nb", 0.0038, 0.747, 0.5446], ["O", 0.8629, 0.8311, 0.0035], ["O", 0.2766, 0.737, 0.4476], ["Si", 0.0986, 0.5907, 0.939], ["O", 0.8735, 0.6958, 0.5253], ["O", 0.2715, 0.8001, 0.7427], ["O", 0.4742, 0.7057, 0.9456], ["O", 0.2412, 0.5096, 0.4728], ["Nb", 0.0953, 0.3672, 0.4801], ["O", 0.5654, 0.8601, 0.8752], ["O", 0.3375, 0.6586, 0.5189], ["O", 0.8138, 0.1162, 0.6757], ["O", 0.9704, 0.3154, 0.6757], ["O", 0.7659, 0.7903, 0.9275], ["O", 0.4593, 0.6722, 0.6748], ["Si", 0.1579, 0.4603, 0.723], ["Nb", 0.6009, 0.7553, 0.9133], ["O", 0.8626, 0.9586, 0.8868], ["O", 0.4586, 0.6265, 0.7638], ["O", 0.0619, 0.207, 0.5638], ["O", 0.6949, 0.1164, 0.8991], ["O", 0.0628, 0.4215, 0.5261], ["O", 0.1474, 0.1709, 0.4143], ["O", 0.8526, 0.8513, 0.4073], ["Nb", 0.5868, 0.0689, 0.9376], ["O", 0.0076, 0.9166, 0.5421], ["Nb", 0.3572, 0.1254, 0.4841], ["O", 0.162, 0.2898, 0.6299], ["O", 0.4512, 0.0251, 0.9083], ["O", 0.6482, 0.6618, 0.9859], ["Nb", 0.1097, 0.3644, 0.5834], ["O", 0.4985, 0.5059, 0.4377], ["Si", 0.8934, 0.4013, 0.939], ["O", 0.5492, 0.1478, 0.6697], ["O", 0.0133, 0.1229, 0.9063], ["O", 0.6393, 0.6773, 0.8121], ["Si", 0.1077, 0.2624, 0.6713], ["Nb", 0.3161, 0.4426, 0.8345], ["O", 0.2119, 0.519, 0.9564], ["O", 0.7718, 0.4963, 0.8347], ["O", 0.4003, 0.0774, 0.5274], ["O", 0.0141, 0.4411, 0.4375], ["Nb", 0.1599, 0.0372, 0.9095], ["O", 0.4331, 0.6921, 0.6021], ["O", 0.5597, 0.2342, 0.7437], ["O", 0.9532, 0.0145, 0.7322], ["O", 0.6519, 0.6209, 0.8851], ["Nb", 0.879, 0.4443, 0.6956], ["O", 0.0901, 0.1192, 0.6791]]}, "structure_after_r2scan": {"lattice_angstrom": [[11.106, 0.0, 0.0], [0.0, 11.106, 0.0], [0.0, 0.0, 35.376]], "sites_fractional": [["Si", 0.9487, 0.9583, 0.3941], ["Ge", 0.2381, 0.2488, 0.3788], ["Si", 0.0309, 0.5082, 0.3909], ["Ge", 0.2323, 0.7319, 0.3936], ["Si", 0.507, 0.0546, 0.4039], ["Ge", 0.7437, 0.2524, 0.406], ["Si", 0.5522, 0.5458, 0.3943], ["Ge", 0.7566, 0.7462, 0.3802], ["Si", 0.1112, 0.3767, 0.3462], ["Ge", 0.3881, 0.1245, 0.3521], ["Si", 0.112, 0.8748, 0.357], ["Ge", 0.3885, 0.6279, 0.3564], ["Si", 0.6315, 0.377, 0.3582], ["Ge", 0.8642, 0.1266, 0.3585], ["Si", 0.6188, 0.8718, 0.3502], ["Ge", 0.8891, 0.6098, 0.3512], ["Si", 0.9908, 0.2385, 0.3137], ["Ge", 0.245, 0.9975, 0.3161], ["Si", 0.0058, 0.7479, 0.3139], ["Ge", 0.2529, 0.5049, 0.3141], ["Si", 0.5085, 0.2592, 0.3149], ["Ge", 0.7456, 0.0045, 0.3145], ["Si", 0.4983, 0.7489, 0.3126], ["Ge", 0.7453, 0.4952, 0.3141], ["Si", 0.1223, 0.125, 0.2747], ["Ge", 0.3778, 0.375, 0.2747], ["Si", 0.1223, 0.625, 0.2747], ["Ge", 0.3778, 0.875, 0.2747], ["Si", 0.6223, 0.125, 0.2747], ["Ge", 0.8778, 0.375, 0.2747], ["Si", 0.6223, 0.625, 0.2747], ["Ge", 0.8778, 0.875, 0.2747], ["Si", 0.0027, 0.0, 0.2355], ["Ge", 0.2472, 0.25, 0.2355], ["Si", 0.0027, 0.5, 0.2355], ["Ge", 0.2472, 0.75, 0.2355], ["Si", 0.5027, 0.0, 0.2355], ["Ge", 0.7472, 0.25, 0.2355], ["Si", 0.5027, 0.5, 0.2355], ["Ge", 0.7472, 0.75, 0.2355], ["Si", 0.1223, 0.375, 0.1962], ["Ge", 0.3778, 0.125, 0.1962], ["Si", 0.1223, 0.875, 0.1962], ["Ge", 0.3778, 0.625, 0.1962], ["Si", 0.6223, 0.375, 0.1962], ["Ge", 0.8778, 0.125, 0.1962], ["Si", 0.6223, 0.875, 0.1962], ["Ge", 0.8778, 0.625, 0.1962], ["Si", 0.0027, 0.25, 0.157], ["Ge", 0.2472, 0.0, 0.157], ["Si", 0.0027, 0.75, 0.157], ["Ge", 0.2472, 0.5, 0.157], ["Si", 0.5027, 0.25, 0.157], ["Ge", 0.7472, 0.0, 0.157], ["Si", 0.5027, 0.75, 0.157], ["Ge", 0.7472, 0.5, 0.157], ["Si", 0.1223, 0.125, 0.1177], ["Ge", 0.3778, 0.375, 0.1177], ["Si", 0.1223, 0.625, 0.1177], ["Ge", 0.3778, 0.875, 0.1177], ["Si", 0.6223, 0.125, 0.1177], ["Ge", 0.8778, 0.375, 0.1177], ["Si", 0.6223, 0.625, 0.1177], ["Ge", 0.8778, 0.875, 0.1177], ["Si", 0.0024, 0.0006, 0.0794], ["Ge", 0.2496, 0.2463, 0.0792], ["Si", 0.0034, 0.5011, 0.0783], ["Ge", 0.2468, 0.7479, 0.0758], ["Si", 0.502, 0.9986, 0.0775], ["Ge", 0.7465, 0.25, 0.0794], ["Si", 0.5028, 0.5027, 0.0794], ["Ge", 0.7511, 0.7457, 0.077], ["Si", 0.1279, 0.3732, 0.0406], ["Ge", 0.3843, 0.1299, 0.0387], ["Si", 0.1169, 0.8783, 0.0377], ["Ge", 0.3842, 0.6243, 0.0367], ["Si", 0.6277, 0.3815, 0.0416], ["Ge", 0.8836, 0.1318, 0.0412], ["Si", 0.615, 0.8696, 0.0373], ["Ge", 0.9059, 0.6426, 0.0376], ["Si", 0.0255, 0.2348, 0.0029], ["Ge", 0.2289, 0.0234, 0.0022], ["Si", 0.9995, 0.8193, 0.9862], ["Ge", 0.2807, 0.4684, 0.0012], ["Si", 0.4944, 0.2741, 0.0042], ["Ge", 0.7692, 0.9851, 0.0058], ["Si", 0.5336, 0.7148, 0.9971], ["Ge", 0.7543, 0.5178, 0.0059], ["Si", 0.5397, 0.593, 0.7888], ["O", 0.5436, 0.9213, 0.3875], ["O", 0.4952, 0.9477, 0.7996], ["O", 0.6316, 0.3014, 0.8067], ["O", 0.3113, 0.0195, 0.7063], ["O", 0.8745, 0.3358, 0.9002], ["O", 0.8166, 0.7532, 0.8446], ["O", 0.0525, 0.7615, 0.8236], ["Nb", 0.4767, 0.2453, 0.785], ["O", 0.054, 0.2272, 0.7712], ["Si", 0.7074, 0.6532, 0.8424], ["O", 0.2479, 0.1911, 0.9232], ["O", 0.593, 0.0469, 0.7071], ["O", 0.3943, 0.3627, 0.9846], ["O", 0.956, 0.4605, 0.5972], ["Si", 0.8552, 0.9292, 0.9312], ["O", 0.1068, 0.4594, 0.7548], ["O", 0.4481, 0.9059, 0.6396], ["O", 0.2442, 0.5745, 0.7071], ["O", 0.2801, 0.9165, 0.8078], ["O", 0.0591, 0.7008, 0.9669], ["O", 0.9217, 0.4002, 0.7997], ["O", 0.9201, 0.0427, 0.6153], ["Si", 0.4781, 0.7642, 0.6322], ["O", 0.1149, 0.1308, 0.9867], ["Nb", 0.1907, 0.7522, 0.8577], ["O", 0.3165, 0.3594, 0.4093], ["O", 0.6296, 0.5081, 0.7649], ["O", 0.332, 0.8275, 0.8725], ["O", 0.885, 0.7565, 0.5922], ["Nb", 0.3657, 0.215, 0.8869], ["O", 0.4536, 0.2842, 0.4739], ["Nb", 0.9099, 0.0439, 0.6697], ["O", 0.579, 0.951, 0.9401], ["O", 0.2356, 0.3, 0.4825], ["O", 0.3609, 0.3631, 0.7829], ["O", 0.1272, 0.6117, 0.4002], ["O", 0.6212, 0.1378, 0.4094], ["O", 0.9021, 0.1754, 0.8325], ["O", 0.2435, 0.9677, 0.953], ["Nb", 0.7935, 0.752, 0.6338], ["O", 0.3956, 0.1173, 0.7617], ["O", 0.8232, 0.4458, 0.734], ["O", 0.4964, 0.2607, 0.9151], ["O", 0.4624, 0.8608, 0.7247], ["O", 0.2635, 0.0599, 0.8687], ["O", 0.0123, 0.2189, 0.4713], ["O", 0.7736, 0.1149, 0.5522], ["O", 0.5824, 0.1871, 0.9774], ["O", 0.9125, 0.9667, 0.8024], ["Nb", 0.9203, 0.1222, 0.7719], ["Nb", 0.3544, 0.7019, 0.7184], ["O", 0.7868, 0.4571, 0.9596], ["O", 0.6233, 0.758, 0.6243], ["O", 0.0865, 0.7113, 0.4966], ["Nb", 0.3632, 0.946, 0.7608], ["O", 0.1285, 0.7271, 0.5735], ["O", 0.1638, 0.3485, 0.6921], ["Nb", 0.9389, 0.8694, 0.8427], ["O", 0.4282, 0.0452, 0.4425], ["O", 0.785, 0.0393, 0.9541], ["Si", 0.2146, 0.6691, 0.4793], ["Si", 0.0563, 0.3684, 0.7866], ["O", 0.6549, 0.6441, 0.4058], ["O", 0.4297, 0.168, 0.8322], ["O", 0.2201, 0.4907, 0.5728], ["Nb", 0.9194, 0.0819, 0.5627], ["Nb", 0.4518, 0.0166, 0.6808], ["O", 0.0929, 0.9022, 0.8754], ["O", 0.4679, 0.5231, 0.8219], ["O", 0.0049, 0.5031, 0.9308], ["O", 0.1886, 0.0612, 0.4784], ["Nb", 0.6239, 0.2202, 0.6896], ["Nb", 0.2675, 0.6487, 0.5673], ["O", 0.8043, 0.606, 0.6586], ["Nb", 0.4175, 0.9621, 0.8467], ["O", 0.7977, 0.2214, 0.7626], ["O", 0.151, 0.3819, 0.8209], ["Nb", 0.368, 0.4109, 0.4548], ["O", 0.3315, 0.3823, 0.8716], ["O", 0.2486, 0.62, 0.8285], ["Si", 0.087, 0.1101, 0.4496], ["Nb", 0.8766, 0.1759, 0.8819], ["O", 0.9965, 0.9113, 0.9457], ["Nb", 0.752, 0.4058, 0.7867], ["O", 0.9607, 0.2996, 0.9675], ["O", 0.0121, 0.5322, 0.6905], ["O", 0.8527, 0.8746, 0.6655], ["O", 0.7019, 0.3623, 0.6728], ["O", 0.998, 0.0053, 0.4354], ["O", 0.1488, 0.6604, 0.8998], ["Nb", 0.9755, 0.766, 0.5369], ["O", 0.8551, 0.8503, 0.9922], ["O", 0.2619, 0.748, 0.4441], ["Si", 0.1113, 0.5962, 0.94], ["O", 0.8487, 0.7031, 0.519], ["O", 0.2509, 0.8096, 0.7401], ["O", 0.4928, 0.739, 0.9527], ["O", 0.2231, 0.5216, 0.47], ["Nb", 0.0808, 0.3745, 0.4756], ["O", 0.5519, 0.8705, 0.8694], ["O", 0.3081, 0.6753, 0.5164], ["O", 0.7762, 0.1345, 0.6732], ["O", 0.9419, 0.3202, 0.6674], ["O", 0.7683, 0.8127, 0.9249], ["O", 0.4365, 0.6933, 0.6702], ["Si", 0.1321, 0.4801, 0.7104], ["Nb", 0.6002, 0.7932, 0.9138], ["O", 0.8692, 0.9751, 0.8861], ["O", 0.4391, 0.6409, 0.7592], ["O", 0.0108, 0.2256, 0.5579], ["O", 0.7089, 0.1505, 0.891], ["O", 0.0377, 0.4345, 0.5208], ["O", 0.1526, 0.1706, 0.4135], ["O", 0.8509, 0.8543, 0.4057], ["Nb", 0.5953, 0.1137, 0.9284], ["O", 0.9654, 0.9356, 0.5356], ["Nb", 0.3478, 0.1342, 0.4822], ["O", 0.1323, 0.2975, 0.6208], ["O", 0.4665, 0.0619, 0.8926], ["O", 0.6452, 0.6256, 0.9906], ["Nb", 0.07, 0.3799, 0.5768], ["O", 0.4889, 0.5129, 0.436], ["Si", 0.905, 0.4026, 0.9402], ["O", 0.4877, 0.1785, 0.6606], ["O", 0.0237, 0.1337, 0.9067], ["O", 0.6159, 0.6993, 0.8091], ["Si", 0.081, 0.2718, 0.6627], ["Nb", 0.3059, 0.4599, 0.8269], ["O", 0.2268, 0.5297, 0.9574], ["O", 0.7505, 0.5205, 0.8286], ["O", 0.393, 0.0868, 0.5255], ["O", 0.0041, 0.4459, 0.4325], ["Nb", 0.1607, 0.0359, 0.9121], ["O", 0.3977, 0.7083, 0.5979], ["O", 0.562, 0.2715, 0.7352], ["O", 0.9293, 0.0386, 0.7266], ["O", 0.6429, 0.6531, 0.8836], ["Nb", 0.8527, 0.4559, 0.6839], ["O", 0.064, 0.1285, 0.6708]]}, "definitions": "The barrier for holes is the channel's valence edge less the insulator's, and that for electrons is the insulator's conduction edge less the channel's. By our own rule, the glass's valence edge passes over one filled level for every 20 anions, which in oxides usually puts it 0.2 to 0.7 eV under the highest, and with nitrogen can put it further. Its conduction edge passes over up to as many empty levels that are spread over fewer than ten atoms.", "run_times": ["r²SCAN and HSE06 on the channel's crystal in our DFT code (8 atoms): 40 s on 16 vCPUs (AMD EPYC).", "melt, quench and vibrations of the glass with PET-MAD, 6 runs (104 atoms): 1,826 to 2,383 s each on 4 vCPUs (AMD EPYC, Intel Xeon).", "r²SCAN relaxation of the glass in our DFT code, 6 runs (104 atoms): 190 to 416 s each on 16 vCPUs (AMD EPYC).", "levels of the glass in our DFT code, once with HSE06 and twice with dielectric-dependent PBE0, 6 runs (104 atoms): 345 to 528 s each on 16 vCPUs (AMD EPYC).", "melt and quench of the insulator on the channel with PET-MAD, 10 runs (228 atoms): 919 to 1,543 s each on 16 vCPUs (AMD EPYC).", "r²SCAN relaxation of the stack in our DFT code, 10 runs (228 atoms): 334 to 1,679 s each on 16 vCPUs (AMD EPYC, Intel Xeon)."]}